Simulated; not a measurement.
{"step": "Cu(dmap)* + O* → Cu(CH3N(CH3)CH2C(CH3)O)* + OH*", "abbreviations": {"dmap": "1-dimethylamino-2-propoxide, C5H12NO"}, "face": "Cu(111)", "about": "Part of a network of reactions for the thermal atomic layer deposition of Cu on itself. The slab was cut from the crystal at rev-vdW-DF2's lattice (a = 3.608 Å), and is 6.2 Å thick, with its lowest 50% of atoms held. In rev-vdW-DF2's tests of this slab with Cl, CO and an adatom, a finer k-mesh than the energies' moved an energy of adsorption by up to 0.02 eV (1.4%), a wider cell (where the site was the same) by 0.03 eV (2.2%), and more held layers by 0.04 eV (3.0%), where the percentages are of those energies' mean size.", "method": "Plane-wave PAW DFT in our DFT code. rev-vdW-DF2 made the structures and vibrations, from starts that learned potentials proposed, and r²SCAN+rVV10, optB88-vdW and RPBE are single points on those structures. optB88-vdW is close kin to rev-vdW-DF2, so their agreement shows little, and RPBE has no dispersion, so it binds large fragments too weakly. A star marks what is adsorbed. Each fragment is alone in its cell on a clean face, where a film that grows is crowded and rough. Energies are electronic, with no zero-point energy unless they say so. The slab is Cu64, with its lowest 32 atoms held, in a cell of 0.90 nm² by 25 Å, with a dipole correction. Its k-mesh is 2×2 shifted for structures and 4×4 shifted for energies, which are extrapolated from a Gaussian smearing of 0.2 eV. Each energy had a search for lower electronic states. rev-vdW-DF2's also tested for a magnet, and the other methods have spin only where it found one. Wavenumbers are with the slab held still, so by the reduced mass the stretch of a bond to one of its atoms is too low, by up to about half where that atom is much the lighter. Reactants and products are each at their lowest found, and apart, from runs that aren't among those timed here. Atoms count as bonded within 1.22 times the sum of their covalent radii plus 0.1 Å, and hollows of different stacking aren't told apart.", "search": "The learned potential PET-MAD began 18 scans and 40 guesses with the bonds half made, and refined the lowest, which it also tried at 24 other places. Another learned potential climbed from 32 copies of the lowest tops. DFT tried 4 of the lowest paths, and a lower one may exist. Moves between sites and conformers are taken to be faster than the step. One calculator jumped between all these structures, which is the likely cause of any warning on its trajectory's energy.", "known_errors": ["Against 15 barriers of small molecules on Ru, Rh, Ir and NiAl, derived from measurements (three are those of functionals that match molecular beams, one of them RPBE), the mean absolute error was 0.41 eV (46% of the mean size) in rev-vdW-DF2, 0.50 (55%) in r²SCAN+rVV10, 0.35 (39%) in optB88-vdW and 0.16 (18%) in RPBE. On average rev-vdW-DF2 put the 7 from the gas 0.56 eV (77%) too low, the 5 splittings on the surface 0.29 eV (31%) too low and the 3 recombinations 0.28 eV (22%) too high. In rev-vdW-DF2, 29 differences between them of over 0.2 eV (0.87 on average) were 58% off, and 86% had the right sign. So rev-vdW-DF2 missed our pass mark (0.2 eV and 25%, with differences under 50% off and 85% right in sign). RPBE met it. Trends between faces are barely tested. No measured case had a halogen, a precursor or a large ligand, or was on Mo or a silicide.", "In all 26 whole reactions that were checked against tabulated enthalpies (of metal halides, carbonyls and RuO₄), all four methods put the way from the gaseous precursor to the film too far uphill, by a mean 1.6 to 1.9 eV a molecule (47% to 57% of the mean size). Their spread doesn't show this error, and how it's shared among the steps is unknown.", "A random 162 steps were searched again on PET-MAD alone, about three times as hard and from another seed. In rev-vdW-DF2 its top was over 0.1 eV lower (about 14% of a typical barrier) in 24, and that much higher in 11. Only 10 of the lower ones were converged saddles that lead to the products, and those were at most 0.5 eV lower.", "As a test of the program alone, VASP made r²SCAN+rVV10 single points on the same structures for 1099 steps of smaller fragments without spin. Its barriers differed from our DFT code's by a mean 0.004 eV (0.6% of their mean size), and by at most 0.03."], "outcome": "The top is a saddle that was converged on DFT's forces, with a negative curvature along its mode. DFT relaxations from its two sides gave the structures before and after it. Those could stop at 0.05 eV/Å, so either may be a shelf and no true minimum.", "top_above_the_reactants_eV": {"rev-vdW-DF2": 1.02, "r²SCAN+rVV10": 1.22, "optB88-vdW": 1.05, "RPBE": 0.98, "range": "0.24 eV, 22% of their mean size (0.20 eV without RPBE)"}, "reaction_energy_eV": {"rev-vdW-DF2": -0.2, "r²SCAN+rVV10": -0.04, "optB88-vdW": -0.19, "RPBE": -0.58, "range": "0.54 eV, 214% of their mean size (0.16 eV without RPBE)", "signs": "agree"}, "rates": {"about": "By transition-state theory, at kT/h over the highest in free energy of the top and the two sides, with no tunnelling, diffusion or count of equivalent paths. Where two fragments meet, a constant is per site, and is to be multiplied by both coverages. The adsorbate's atoms vibrate harmonically on a rigid slab, with imaginary modes and those under 50 cm⁻¹ raised to that, which understates the entropy of what is loosely bound.", "°C": [200, 300, 400], "forward": {"rev-vdW-DF2_zero_point_change_to_the_top_eV": -0.19, "rev-vdW-DF2_prefactor_over_the_top_at_300_°C_per_s": "1.2e+13", "log10_rate_constant_per_s": {"rev-vdW-DF2": [4.2, 5.8, 7.0], "r²SCAN+rVV10": [2.0, 4.0, 5.4], "optB88-vdW": [3.9, 5.5, 6.7], "RPBE": [4.5, 6.1, 7.2], "range": [2.5, 2.1, 1.8], "range_without_RPBE": [2.2, 1.8, 1.6]}}, "backward": {"rev-vdW-DF2_zero_point_change_to_the_top_eV": -0.1, "rev-vdW-DF2_prefactor_over_the_top_at_300_°C_per_s": "2.7e+11", "log10_rate_constant_per_s": {"rev-vdW-DF2": [-0.4, 1.6, 3.1], "r²SCAN+rVV10": [-0.9, 1.3, 2.7], "optB88-vdW": [-0.6, 1.5, 3.0], "RPBE": [-4.1, -1.4, 0.5], "range": [3.7, 3.0, 2.6], "range_without_RPBE": [0.5, 0.3, 0.4]}}}, "in_rev-vdW-DF2": {"apart": {"Cu(dmap)*": "Cu to 4 Cu; O to 3 Cu", "O*": "O to 3 Cu", "Cu(CH3N(CH3)CH2C(CH3)O)*": "Cu to 3 Cu", "OH*": "O to 3 Cu"}, "along_the_path": {"before": {"eV_against_the_top_on_the_structures_mesh": -0.88, "parting_C6–H7_Å": 1.11, "forming_H7–O21_Å": 2.96, "bonded": "Cu to 3 Cu; O to 3 Cu (×2)"}, "top": {"eV_against_the_top_on_the_structures_mesh": 0.0, "parting_C6–H7_Å": 1.42, "forming_H7–O21_Å": 1.19, "bonded": "Cu to 3 Cu; O to 2 Cu; O to 3 Cu"}, "after": {"eV_against_the_top_on_the_structures_mesh": -1.05, "parting_C6–H7_Å": 4.97, "forming_H7–O21_Å": 0.97, "bonded": "Cu to 3 Cu; O to 3 Cu"}}, "at_the_top": {"bonds_to_the_slab_Å": {"Cu1–Cu(s)": [2.37, 2.38, 2.55], "O8–Cu(s)": [2.05, 2.05], "O21–Cu(s)": [1.95, 1.96, 2.19]}, "own_bonds_Å": {"C2–C6": 1.51, "C6–O8": 1.36, "C6–C9": 1.52, "Cu1–N12": 2.03, "C9–N12": 1.51, "N12–C13": 1.48, "N12–C17": 1.48, "H7–O21": 1.19}, "bader_charge_e": -0.95, "bader_charges_e": {"Cu1": 0.23, "C2": 0.02, "C6": 0.46, "O8": -1.09, "C9": 0.27, "N12": -0.92, "C13": 0.3, "C17": 0.3, "O21": -1.01}, "work_function_eV": {"clean": 5.02, "with_it": 3.46}, "d_band_centre_of_the_bonded_atoms_when_clean_eV": -2.44, "largest_move_of_a_slab_atom_Å": 0.13, "wavenumbers_cm-1": "1313i 32 47 87 91 100 123 156 168 174 183 218 241 251 282 294 302 330 342 415 419 451 464 508 686 793 839 904 932 969 1004 1046 1083 1106 1149 1157 1183 1210 1220 1246 1289 1334 1349 1387 1399 1410 1417 1426 1436 1436 1448 1456 2873 2885 2890 2901 2919 2953 2992 3003 3006 3032 3054", "structure_Å": "Cu1 0.00 0.00 1.85; C2 2.19 -3.57 3.55; H3 1.15 -3.76 3.88; H4 2.50 -4.43 2.95; H5 2.84 -3.51 4.44; C6 2.30 -2.31 2.72; H7 3.60 -2.45 2.18; O8 1.53 -2.30 1.61; C9 2.36 -0.94 3.36; H10 2.89 -1.00 4.33; H11 2.93 -0.26 2.70; N12 1.04 -0.25 3.58; C13 0.20 -1.03 4.52; H14 -0.07 -1.99 4.07; H15 -0.72 -0.46 4.73; H16 0.73 -1.21 5.47; C17 1.30 1.09 4.14; H18 0.35 1.62 4.30; H19 1.84 1.02 5.10; H20 1.91 1.67 3.42; O21 4.47 -2.65 1.39; Cu(s) -1.61 0.92 0.11; Cu(s) -0.45 -1.28 -0.10; Cu(s) 0.94 1.00 -0.08; Cu(s) 0.91 -3.54 0.10; Cu(s) 2.12 -1.19 -0.01; Cu(s) 6.04 -3.49 0.12; Cu(s) 4.74 -1.22 0.09; Cu(s) 3.49 -3.58 -0.03"}}, "run_times": ["a search for a fragment's poses with the learned potential PET-MAD (84 atoms): 716 s on 16 vCPUs (Intel Xeon).", "a search for a step's saddles with the learned potential PET-MAD (85 atoms): 2,305 s on 16 vCPUs (Intel Xeon).", "rev-vdW-DF2 search for a saddle and its ends in our DFT code, with the learned potential PET-MAD choosing the steps, 2 runs (85 atoms): 1,251 to 1,955 s each on 16 vCPUs (Intel Xeon).", "rev-vdW-DF2 relaxation of a slab in our DFT code (64 atoms): 33 s on 16 vCPUs (AMD EPYC).", "rev-vdW-DF2 single point on a slab in our DFT code, with a search for lower electronic states, 3 runs (64 to 85 atoms): 22 to 380 s each on 16 vCPUs (AMD EPYC).", "r²SCAN+rVV10 single point on a slab in our DFT code, with a search for lower electronic states, 2 runs (64 to 85 atoms): 210 to 239 s each on 16 vCPUs (AMD EPYC).", "optB88-vdW single point on a slab in our DFT code, with a search for lower electronic states, 2 runs (64 to 85 atoms): 73 to 195 s each on 16 vCPUs (Intel Xeon).", "RPBE single point on a slab in our DFT code, with a search for lower electronic states, 2 runs (64 to 85 atoms): 50 to 73 s each on 16 vCPUs (AMD EPYC).", "searches for saddles and their ends with a learned potential, and not DFT (85 atoms): 29 s on one shared H100.", "rev-vdW-DF2 force constants of an adsorbate by finite differences in our DFT code, 4 runs (85 atoms): 629 to 1,194 s each on 16 vCPUs (Intel Xeon)."]}